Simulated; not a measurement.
{"what": "The passage of one Li atom through monolayer 1T-PtS₂ with two S vacancies, one in each face and as close as they can be.", "series": ["Metals through monolayer 1T-PtS₂ with two S vacancies, one in each face and as close as they can be (the metal changes)", "Li through openings in monolayer 1T-PtS₂ (the opening changes)", "Li through sheets with two chalcogen vacancies, one in each face and as close as they can be (the sheet changes)"], "method": "Plane-wave PAW DFT in our DFT code, with a smooth cutoff about 570 eV, Gaussian smearing of 0.01 eV, a dipole correction and a search for lower electronic states at each minimum and top. Structures, and every value that names no other method, are from r²SCAN+rVV10 on Γ alone, at its own lattice constant. The values of HSE06+rVV10, rev-vdW-DF2, RPBE are single points at those structures, and not their own minima or saddles. HSE06's rVV10 has our DFT code's own fitted damping. RPBE has no dispersion. Each value under energies includes the change that r²SCAN+rVV10 gave on a Γ-centred 3×3 k-mesh. The periodic cell is neutral, with one guest, and the sheet free-standing, with no substrate, metal film or field. Energies are static, with no zero-point or thermal terms, and with collinear spin and no spin–orbit coupling.", "search": "The learned potential PET-MAD-S 1.6 proposed the structures: it dropped the atom on up to ten spots of each face (or of one, where they're alike) and put it at 16 random places in the sheet, all within 3.3 Å of the defect's middle, and relaxed 14 ways through, of which 1 had its minima relaxed in DFT. The minima and tops given here were then relaxed in r²SCAN+rVV10, with every atom free and the cell fixed, the tops by a climbing elastic band. The atom was also dropped into the widest channel in r²SCAN+rVV10 itself. The path is the lowest over all those hops, which may be joined through copies by symmetry. Hops that looked far lower than the highest weren't climbed. No path was tried on which the atom stays behind in place of one of the sheet's, so a lower route may exist. The landings and the path were chosen on the coarser k-mesh. In choosing the deepest minimum, two more within 0.15 eV of the lowest were also compared on the finer one.", "lab_check": "The barriers are unchecked, as we found no measured one for a metal's passage through a known opening. Against related measurements, mostly on supported sheets or bulk crystals, r²SCAN+rVV10 missed two of our marks. Taking a top under the free atom's energy plus 0.3 eV as passable, it gave 4 of 5 reported outcomes (3 of them inferred with DFT's help), but not the only one that was blocked, Au at bilayer silica. For K on graphene it gave a binding 46% (0.46 eV) stronger, and a height just over 7% lower, than those on graphite, against marks of 25% and 7%. It met our marks on 6 bond lengths in graphene's holes (1.2% off on average; 4 are EXAFS fits of N-doped carbon powders) and on adatoms' sites and magnetism (5 of 6 right, but not Co's site).", "known_errors": "The search can miss a lower path or minimum. A second one, with other random starts and twice the effort, moved 5 of 58 random cases' barriers by over 0.1 eV: one down by 0.4 eV (53%), and four up by 8 to 14%. Another learned potential led DFT to a barrier over 0.1 eV lower in 2 of 27 (by 4 to 5%), and to such a deeper minimum in 1 of 28 (by 7% of its binding). Cells about twice as large moved 10 barriers by 0.05 eV on average (1.5% of their mean, but 45% of the smallest), and their binding energies by up to 7%, though the cases that depend most on the k-mesh weren't among them. In 4 cases VASP, on the same structures, differed by up to 0.02 eV in the barrier (at most 8%) and up to 0.13 eV in the binding energy (29% of that one).", "definitions": "A minimum counts if the guest has pulled none of the sheet's atoms from its place and lies within 4.1 Å of the defect's axis, or else only where no other was found. A landing is the lowest such one that an atom dropped from that side relaxed into, which can lie within the sheet, or at which the proposed paths stopped at over 1.8 Å from the middle on that side, if the way from there has the same top. A barrier is the path's top over that landing, so it leaves out the energy to get away again afterwards. The binding energy is the free atom's and the empty sheet's, less that of the deepest minimum that counts, which needn't lie on the path. A height is over the sheet's middle plane, as that lies about the atom. The solid metal is bcc Li.", "empty_sheet": {"cell": "Pt16S30", "unstrained_lattice_constant_A": 3.524, "faces_are_alike": true, "widest_straight_channel_radius_to_the_nuclei_A": 1.9, "cell_moment_muB": {"r²SCAN+rVV10": 0.0, "HSE06+rVV10": 0.0, "rev-vdW-DF2": 0.0, "RPBE": 0.0}, "highest_filled_and_lowest_empty_level_from_the_upper_vacuum_eV": {"r²SCAN+rVV10": [-6.14, -5.29], "HSE06+rVV10": [-6.33, -5.17]}, "about": "This is the lowest form that was found from starts near the plain cut. One whose atoms have hopped to other sites could be lower.", "largest_move_as_the_opening_relaxed_A": 0.17}, "free_atom_moment_muB": {"r²SCAN+rVV10": 1.0, "HSE06+rVV10": 1.0, "rev-vdW-DF2": 1.0, "RPBE": 1.0}, "energies": {"barrier_from_above_eV": {"r²SCAN+rVV10": 1.53, "HSE06+rVV10": 1.6, "rev-vdW-DF2": 1.48, "RPBE": 1.44}, "binding_energy_eV": {"r²SCAN+rVV10": 3.21, "HSE06+rVV10": 3.32, "rev-vdW-DF2": 2.97, "RPBE": 2.7}, "top_over_the_free_atom_eV": {"r²SCAN+rVV10": -1.68, "HSE06+rVV10": -1.72, "rev-vdW-DF2": -1.49, "RPBE": -1.26}, "deepest_minimum_over_the_solid_metal_eV": {"r²SCAN+rVV10": -1.59}, "top_over_the_solid_metal_eV": {"r²SCAN+rVV10": -0.06}, "deepest_minimum_over_an_adatom_on_the_perfect_sheet_eV": {"r²SCAN+rVV10": -0.98, "HSE06+rVV10": -1.22, "rev-vdW-DF2": -0.86, "RPBE": -0.86}, "top_over_an_adatom_on_the_perfect_sheet_eV": {"r²SCAN+rVV10": 0.55, "HSE06+rVV10": 0.38, "rev-vdW-DF2": 0.63, "RPBE": 0.58}}, "agreement": {"barrier_from_above": "The 4 functionals span 0.16 eV (10% of r²SCAN+rVV10's value), and agree on the sign.", "binding_energy": "The 4 functionals span 0.62 eV (19% of r²SCAN+rVV10's value), and agree on the sign.", "top_over_the_free_atom": "The 4 functionals span 0.46 eV (27% of r²SCAN+rVV10's value), and agree on the sign."}, "rates": {"about": "log₁₀ of the passages a second of an atom at the upper landing, by Arrhenius's law with an assumed, and not calculated, attempt frequency of 10¹³ per second. It leaves out getting away on the far side, and the atom's leaving by easier ways.", "at_100_C": {"r²SCAN+rVV10": -7.7, "HSE06+rVV10": -8.6, "rev-vdW-DF2": -7.0, "RPBE": -6.4, "spread_in_decades": 2.2}, "at_400_C": {"r²SCAN+rVV10": 1.5, "HSE06+rVV10": 1.0, "rev-vdW-DF2": 1.9, "RPBE": 2.2, "spread_in_decades": 1.2}}, "landing_from_above": {"height_A": 2.14, "nearest_neighbours_A": {"S": [2.55, 2.56], "Pt": [2.68, 2.68]}, "guest_hirshfeld_moment_muB": 0.0, "guest_bader_charge_e": 0.91, "largest_move_of_a_sheet_atom_A": 0.09, "cell_moment_muB": {"r²SCAN+rVV10": 1.0, "HSE06+rVV10": 1.0, "rev-vdW-DF2": 1.0, "RPBE": 1.0}, "highest_filled_and_lowest_empty_level_from_the_upper_vacuum_eV": {"r²SCAN+rVV10": [-5.19, -4.62], "HSE06+rVV10": [-5.66, -4.47]}}, "top_of_the_path": {"height_A": 0.63, "nearest_neighbours_A": {"S": [2.17, 2.17, 2.23], "Pt": [2.44, 2.46, 2.46]}, "guest_hirshfeld_moment_muB": 0.0, "guest_bader_charge_e": 0.85, "sheet_bonds_opened": ["Pt–S from 2.41 to 3.10 Å", "Pt–S from 2.41 to 3.79 Å"], "sheet_bonds_made": ["Pt–Pt from 3.18 to 2.71 Å", "Pt–Pt from 3.39 to 2.82 Å"], "largest_move_of_a_sheet_atom_A": 0.97, "cell_moment_muB": {"r²SCAN+rVV10": 1.0, "HSE06+rVV10": 1.0, "rev-vdW-DF2": 1.0, "RPBE": 1.0}, "highest_filled_and_lowest_empty_level_from_the_upper_vacuum_eV": {"r²SCAN+rVV10": [-5.91, -5.51], "HSE06+rVV10": [-6.24, -5.39]}, "energy_of_bending_the_sheet_alone_eV": 2.01}, "path": {"about": "From above to below, in r²SCAN+rVV10, without the finer mesh. Energies count from the landing from above, and the images' include the smearing's entropy.", "steps": [{"minimum_eV": 0.0, "height_A": 2.14, "nearest_neighbours_A": {"S": [2.55, 2.56], "Pt": [2.68, 2.68]}}, {"hop": "climbed", "top_eV": 0.13, "images_height_A": [2.14, 2.24, 2.33, 2.43, 2.3], "images_eV": [0.0, 0.11, 0.13, 0.11, 0.09], "images_cell_moment_muB": [1.0, 1.0, 1.0, 1.0, 1.0]}, {"minimum_eV": 0.09, "height_A": 2.3, "nearest_neighbours_A": {"S": [2.38, 2.5], "Pt": [2.52]}}, {"hop": "climbed", "top_eV": 1.62, "images_height_A": [2.3, 2.74, 2.37, 1.33, 0.63, -0.25, -1.07, -1.7, -2.3], "images_eV": [0.09, 0.24, 0.24, 0.79, 1.62, 1.36, 0.85, 0.22, 0.09], "images_cell_moment_muB": [1.0, 1.0, 1.0, 1.0, 1.0, 1.0, 1.0, 1.0, 1.0]}, {"minimum_eV": 0.09, "height_A": -2.3, "nearest_neighbours_A": {"S": [2.38, 2.5], "Pt": [2.52]}}, {"hop": "a copy of another by symmetry", "top_eV": 0.13, "images_height_A": [-2.3, -2.43, -2.33, -2.24, -2.14], "images_eV": [0.09, 0.11, 0.13, 0.11, 0.0], "images_cell_moment_muB": [1.0, 1.0, 1.0, 1.0, 1.0]}, {"minimum_eV": 0.0, "height_A": -2.14, "nearest_neighbours_A": {"S": [2.55, 2.56], "Pt": [2.68, 2.68]}}], "crosses_this_far_from_the_axis_A": 2.8}, "structures": {"about": "Cartesian positions in Å, from r²SCAN+rVV10, of the guest and of 24 of the sheet's atoms about its way.", "cell": [[14.094, 0.0, 0.0], [-7.047, 12.206, 0.0], [0.0, 0.0, 16.0]], "empty": ["Pt -0.80 1.38 0.00", "Pt -2.62 4.54 0.00", "S -0.84 3.47 1.19", "S -2.58 2.47 -1.19", "Pt 0.80 -1.38 0.00", "S 2.58 -2.47 1.19", "S 0.84 -3.47 -1.19", "Pt 2.59 1.50 -0.08", "S 4.33 0.50 1.22", "S 2.55 -0.49 -1.29", "Pt 0.87 4.53 -0.05", "S 2.60 3.50 1.22", "S 0.85 2.45 -1.29", "S -0.89 5.57 -1.29", "S -6.16 0.50 1.25", "S -4.42 -2.55 1.22", "Pt -4.35 1.51 0.05", "S -2.55 0.49 1.29", "S -4.33 -0.50 -1.22", "S -4.38 3.56 1.29", "S -6.15 2.55 -1.19", "Pt -2.59 -1.50 0.08", "S -0.85 -2.45 1.29", "S -2.60 -3.50 -1.22"], "landing_from_above": ["Li -0.21 -0.12 2.13", "Pt -0.76 1.40 -0.01", "Pt -2.63 4.55 0.00", "S -0.85 3.53 1.21", "S -2.65 2.52 -1.23", "Pt 0.83 -1.36 -0.01", "S 2.63 -2.50 1.21", "S 0.85 -3.55 -1.23", "Pt 2.59 1.49 -0.07", "S 4.33 0.49 1.23", "S 2.56 -0.49 -1.28", "Pt 0.87 4.54 -0.05", "S 2.59 3.51 1.23", "S 0.85 2.47 -1.28", "S -0.89 5.57 -1.28", "S -6.17 0.49 1.26", "S -4.43 -2.56 1.23", "Pt -4.37 1.52 0.05", "S -2.53 0.49 1.25", "S -4.35 -0.49 -1.23", "S -4.38 3.56 1.29", "S -6.14 2.53 -1.18", "Pt -2.61 -1.51 0.05", "S -0.84 -2.44 1.25", "S -2.60 -3.52 -1.23"], "top_of_the_path": ["Li -2.18 2.38 0.70", "Pt -0.12 1.02 0.59", "Pt -2.67 4.67 0.04", "S -0.85 3.89 1.50", "S -2.86 2.74 -1.39", "Pt 0.76 -1.46 -0.07", "S 2.57 -2.46 1.18", "S 0.85 -3.54 -1.27", "Pt 2.57 1.56 -0.06", "S 4.34 0.51 1.23", "S 2.52 -0.46 -1.27", "Pt 0.84 4.57 0.01", "S 2.62 3.54 1.23", "S 0.67 2.39 -1.00", "S -0.91 5.61 -1.24", "S -6.11 0.46 1.27", "S -4.40 -2.58 1.14", "Pt -4.37 1.52 0.02", "S -2.38 0.30 1.31", "S -4.33 -0.48 -1.27", "S -4.41 3.58 1.30", "S -6.12 2.50 -1.18", "Pt -2.61 -1.59 -0.02", "S -0.88 -2.56 1.19", "S -2.62 -3.57 -1.33"]}, "run_times": ["relaxation with r²SCAN+rVV10 in our DFT code (3 atoms): 8 s on 8 vCPUs (AMD EPYC).", "starting structures, relaxed by the learned potential PET-MAD-S 1.6 (46 atoms): 41 s on 4 vCPUs (AMD EPYC).", "r²SCAN+rVV10 relaxations in our DFT code, with searches for lower electronic states, 22 runs (46 to 47 atoms): 76 to 501 s each on 16 vCPUs (AMD EPYC, AMD EPYC 9755, Intel Xeon).", "a search for resting places and paths, by the learned potential PET-MAD-S 1.6 (47 atoms): 463 s on 8 vCPUs (Intel Xeon).", "r²SCAN+rVV10 climbing elastic band in our DFT code, with a search for lower electronic states at its top, 2 runs (47 atoms): 578 to 2,896 s each on 16 vCPUs (AMD EPYC, Intel Xeon).", "single points in our DFT code, with searches for lower electronic states, by r²SCAN+rVV10, rev-vdW-DF2, RPBE, 6 runs (1 to 47 atoms): 57 to 1,035 s each on 16 vCPUs (AMD EPYC, AMD EPYC 9755, Intel Xeon 6975P-C).", "HSE06+rVV10 single point in our DFT code, started from r²SCAN+rVV10's, with searches for lower electronic states, 3 runs (1 to 47 atoms): 13 to 42 s each on one H100.", "single points in our DFT code, with searches for lower electronic states, by r²SCAN+rVV10 (46 atoms): 146 s on 16 vCPUs (Intel Xeon).", "HSE06+rVV10 single point in our DFT code, started from r²SCAN+rVV10's, with searches for lower electronic states (46 atoms): 42 s on one H200.", "r²SCAN+rVV10 relaxation of the solid metal in our DFT code (1 atoms): 12 s on 8 vCPUs (AMD EPYC)."]}